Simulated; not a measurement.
{"formula": "Li4PtIrO6", "space_group": "C2", "property": "refractive index and optical absorption", "method": {"name": "r²SCAN by independent particles, moved to HSE06's gap, without excitons, local fields, phonons or spin–orbit coupling", "program": "The DFT code (and the DFT code for the ground state's spin–orbit coupling)", "known_error": "We have no test on magnets, and in our tests on 54 other crystals with direct gaps over 1.2 eV, it missed the refractive index measured below the gap by 3% on average."}, "notes": ["Spin–orbit coupling, which is left out, may change the gap and this spectrum.", "The onsets share the error of HSE06's gap. In our one test on a magnet of a 4d or 5d metal HSE06's gap was about 2 eV wider than the measured one, and in 44 magnetic insulators of 3d metals it missed by 0.7 eV on average.", "The remaining notes are on the crystal's structure and ground state.", "The magnetic orders were compared without spin–orbit coupling, which is strong on Ir, and can change which is lowest.", "r²SCAN can choose the wrong magnetic order, or give one to a crystal that really has none."], "caution": "Some of these results are doubtful; see the notes after them.", "structure": {"cell": {"a": 5.255, "b": 8.854, "c": 5.09, "beta": 110.52}, "sites": [["Li", "2a", 0, 0, 0], ["Li", "2a", 0, 0.3187, 0], ["Li", "2a", 0, 0.6686, 0], ["Li", "2b", 0, 0.1674, 0.5], ["Pt", "2b", 0, 0.497, 0.5], ["Ir", "2b", 0, 0.8308, 0.5], ["O", "4c", 0.2389, 0.6646, 0.7394], ["O", "4c", 0.2503, 0.8365, 0.2653], ["O", "4c", 0.2482, 0.4864, 0.2724]], "relaxed_in": "r²SCAN", "starting_structure": "a calculated one from the Open Quantum Materials Database"}, "values": {"refractive_index_at_long_wavelengths": 2.36, "electronic_permittivity": 5.6, "refractive_index_at_589_nm": 1.87, "refractive_index_at_589_nm_by_polarisation": {"along b": 0.94, "at 32° from a": 2.14, "at 52° from c": 2.55}, "birefringence_at_long_wavelengths": 0.317, "birefringence_at_589_nm": 1.606, "abbe_number": null, "onset_of_direct_absorption_at_1_per_μm_eV": 1.78, "onset_above_band_gap_eV": 0.01, "onset_of_direct_absorption_at_10_per_μm_eV": 1.89, "direct_absorption_at_589_nm_per_μm": 8.9, "efficiency_of_an_ideal_solar_cell_0.5_μm_thick_by_direct_absorption_percent": 21.3}, "ground_state": {"method": "r²SCAN", "program": "The DFT code, and the DFT code for spin–orbit coupling, in r²SCAN's locally collinear form", "energy_above_hull_meV_per_atom": 28, "magnetic_order": "antiferromagnetic"}, "notes_on_the_results": {"notes": ["Every transition is moved up by 1.30 eV, which makes the least direct gap 1.78 eV, as in HSE06. That is also its band gap.", "The transition across r²SCAN's least direct gap is forbidden or nearly so: its Kane energy 2|p|²/m is under 0.01 eV. No transition at that point up to 3.0 eV higher has a mean Kane energy of 1 eV.", "Some polarisation reaches 1 per μm at 1.78 eV, and at 2.01 eV all of them do, a spread of 0.23 eV. The first polarisation lies along b and the last at 9° from c, 90° apart.", "Up to 9 eV, the mean ε₂, smoothed by 0.1 eV, has 6 peaks, of which the lowest in energy and the most prominent are 2.9 at 2.0 eV, 3.8 at 3.9 eV, 7.3 at 6.4 eV and 8.0 at 7.6 eV.", "Light of 589 nm lies above the direct gap, so the index there is the real part of a complex one, which we haven't tested and which can change fast with the wavelength. The mean index doesn't rise from 656 nm to 486, where it is 2.73 and 2.62, so it has no Abbe number.", "The mean indices, the absorption, its onsets and the efficiency are from n and k averaged over the three principal polarisations, whose permittivities are the eigenvalues of the complex tensor. The electronic permittivity is the mean of those eigenvalues in the static limit, and so needn't be the mean index squared. At 589 nm the three polarisations have indices of 0.94, 2.15 and 2.54, and coefficients 4πk/λ of 19, 4.7 and 2.7 per μm. The onsets that are given for single polarisations are for linear ones, which needn't be these. Where the polarisations differ much, a real film or powder can be far from their mean, depending on its grains' size and orientation. Strong transitions at lower photon energies push at least one polarisation's ε₁ near or below zero there. Local fields and those transitions' lifetimes would move and weaken that resonance, so the values at this wavelength are only rough.", "Sunlight (AM1.5G) offers 20.2 mA/cm² above the band gap of 1.78 eV, of which a film 500 nm thick on a mirror, with no reflection at its front, absorbs 15.7. With only the radiative loss of a perfect absorber with that gap, a film's efficiency would be 21.3%. That is as uncertain as the absorption near the edge.", "The shift exceeds the gap that it corrects, so the strength of the absorption near the edge is uncertain. Where that absorption is strong, the index is uncertain too, even at long wavelengths. In a magnet one shift for all transitions is crude, and those within an ion's own shell, which colour many such crystals, are missing. If p, d or f levels of Pt and Ir form a band edge, spin–orbit coupling mixes them, which can brighten a weak or forbidden transition, though not one that parity forbids, and can shrink the spread between polarisations.", "HSE06 can hold up moments and open a false gap in a compound of a 4d or 5d metal that is really a metal, as many ruthenates and molybdates are.", "The remaining notes are on the crystal's structure and ground state.", "Without a U, the gap in r²SCAN of a compound with moments on an open d shell can be several times too narrow.", "Spin–orbit coupling takes the ground state's largest spin moment from 0.47 to 0.17 μB.", "The two runs' gaps are 0.51 eV with the coupling and 0.48 eV without it. The gap with the coupling is given as it stands, so its difference from the ground state's own gap includes the change of PAW data. The spins' common axis was held where it started, and another may be lower in energy.", "With spin–orbit coupling, Ir's spin density can point many ways within each atom, and r²SCAN has no unique form for that. The run with it takes the locally collinear form, which follows the spin's direction at each point. The gap and Ir's spin can depend strongly on that choice, and on the code. The projected form, which is the DFT code's default and takes only the spin along one axis, tends to give narrower gaps, and the multicollinear form wider ones. None is known to be the most accurate."]}, "run_times": {"this_property": ["HSE06 single point with band energies (24 atoms, 32 k-points, bands at 5 k-points, spin-polarised): 44 s on 16 vCPUs (Intel Xeon).", "r²SCAN single point with independent-particle optics (24 atoms, 196 k-points, 159 bands, k·p interpolation between the k-points, spin-polarised): 2.1 min on 16 vCPUs (Intel Xeon).", "r²SCAN single point with independent-particle optics (24 atoms, 196 k-points, 1 k-point for the optics, 47 empty bands, spin-polarised): 50 s on 16 vCPUs (Intel Xeon).", "Together these used 59 vCPU-minutes."]}}